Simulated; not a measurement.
{"formula": "Zr5CuIn4", "space_group": "P4/mmm", "property": "electric field gradients and quadrupole couplings", "method": {"name": "r²SCAN", "program": "dft", "known_error": "In our tests on 74 crystals, 83 quadrupole couplings of various elements lay typically 10% from the measured ones, and within 25% four times in five, though small ones can be far off."}, "notes": ["The gradients are for atoms at rest. Vzz is the tensor's principal value of largest size. A coupling is the size of eQVzz/h, for the isotope's tabulated quadrupole moment Q (Stone, IAEA, INDC(NDS)-0833, 2021). A site's number counts its element's sites in the structure's order.", "Spin–orbit coupling is left out, which can move the gradients at and beside In. In our tests it moved some heavy elements' by next to nothing, and Bi's in Bi₂Se₃ by over half."], "values": {"sites": {"Zr1": {"Vzz_1e21_V_per_m2": 4.93, "asymmetry": 0.0, "isotope": "91Zr", "quadrupole_coupling_size_MHz": 21.0, "highest_NQR_line_MHz": 6.3}, "Zr2": {"Vzz_1e21_V_per_m2": 5.41, "asymmetry": 0.0, "isotope": "91Zr", "quadrupole_coupling_size_MHz": 23.0, "highest_NQR_line_MHz": 6.91}, "Zr3": {"Vzz_1e21_V_per_m2": 1.63, "asymmetry": 0.0, "isotope": "91Zr", "quadrupole_coupling_size_MHz": 6.92, "highest_NQR_line_MHz": 2.08}, "Cu": {"Vzz_1e21_V_per_m2": -0.58, "asymmetry": 0.0, "Vzz_axis": "along c", "isotope": "63Cu", "quadrupole_coupling_size_MHz": 3.1, "highest_NQR_line_MHz": 1.55}, "In1": {"Vzz_1e21_V_per_m2": -15.0, "asymmetry": 0.0, "isotope": "115In", "quadrupole_coupling_size_MHz": 280, "highest_NQR_line_MHz": 46.6}, "In2": {"Vzz_1e21_V_per_m2": -13.0, "asymmetry": 0.0, "isotope": "115In", "quadrupole_coupling_size_MHz": 244, "highest_NQR_line_MHz": 40.6}}}, "structure": {"cell": {"a": 3.13, "c": 21.383}, "sites": [["Zr", "1a", 0, 0, 0], ["Zr", "2g", 0, 0, 0.2096], ["Zr", "2g", 0, 0, 0.417], ["Cu", "1d", 0.5, 0.5, 0.5], ["In", "2h", 0.5, 0.5, 0.1046], ["In", "2h", 0.5, 0.5, 0.3128]], "relaxed_in": "r²SCAN", "starting_structure": "a calculated one from the Alexandria database"}, "ground_state": {"method": "r²SCAN", "program": "dft", "energy_above_hull_meV_per_atom": 34, "magnetic_order": "none"}, "notes_on_the_results": {"notes": ["By Löwdin's projections, Cu's d orbitals hold 9.65 electrons, and dxy + dx²−y² − (dxz + dyz)/2 − dz² is +0.02, with z along the axis of Vzz. These counts move charge from anions to cations, so they compare only between sites with like neighbours, and to about 0.03 electron. A positive imbalance makes Vzz more positive, but uneven p orbitals, which aren't counted, often outweigh it.", "At Zr1, Zr2, Zr3, In1 and In2, a coarser mesh of k-points may change the gradient by up to a quarter, or by 0.04 × 10²¹ V/m² where it is small."]}, "run_times": {"this_property": ["r²SCAN single point with electric field gradients (10 atoms, 2,028 k-points): 11 s on 16 vCPUs (AMD EPYC).", "r²SCAN single point with electric field gradients (10 atoms, 900 k-points): 36 s on 4 vCPUs (AMD EPYC).", "r²SCAN single point (10 atoms, 484 k-points): 30 s on 4 vCPUs (AMD EPYC).", "Together these used 7.3 vCPU-minutes."]}}